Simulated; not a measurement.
{"title": "First ligand exchange, on hydroxylated monoclinic HfO₂(-111), with 2.3 terminal OH and 2.3 bridging OH per nm²: Cu(hfac)(vtms) binds at O–H and loses hfac as Hhfac", "sort": "first ligand exchange", "process": "Steps of this sort occur in a precursor's half-cycle of atomic layer deposition. These molecules and this surface are one of many combinations that were calculated for comparison, and need not be a working process.", "equation": "O–H* + Cu(hfac)(vtms) → O–Cu(vtms)* + Hhfac", "notation": "A star marks what is bound to the surface. hfac is hexafluoroacetylacetonato and vtms is vinyltrimethylsilane.", "surface": "hydroxylated monoclinic HfO₂(-111), with 2.3 terminal OH and 2.3 bridging OH per nm²", "molecules": ["Cu(hfac)(vtms), (hexafluoroacetylacetonato)(vinyltrimethylsilane)copper", "Hhfac, hexafluoroacetylacetone (enol)"], "series": [{"series": "on several surfaces: Cu(hfac)(vtms) binds at X–H and loses hfac as Hhfac", "what_changes": "the surface", "here": "hydroxylated monoclinic HfO₂(-111), with 2.3 terminal OH and 2.3 bridging OH per nm²"}, {"series": "on hydroxylated monoclinic HfO₂(-111), with 2.3 terminal OH and 2.3 bridging OH per nm²: a precursor of Cu binds at O–H and loses hfac as Hhfac", "what_changes": "the rest of the precursor", "here": "Cu(hfac)(vtms)"}], "method": {"slab": "The slab was cut from the bulk crystal, with 3 trilayers, of which the lowest is held. Water was split on it, at places that were sought with the learned potential PET-MAD and ranked in r²SCAN+rVV10. Its back has the same ending, which is held too. The cell has r²SCAN+rVV10's own lattice constants. A terminal OH can lean over to bridge two Hf at almost no change of energy, so an adsorbate can move it. On the like face of ZrO₂ every OH is bridging. For this record DFT relaxed all but the 45 held atoms of the slab's 126 (Hf₃₆H₁₂O₇₈), in a periodic cell of 11.87 by 12.09 Å at 114° (1.31 nm²) that is 30 Å high.", "dft": "Plane-wave PAW DFT in our DFT code, with a cutoff of 570 eV (around which the plane waves fade out), the Γ point alone, Gaussian smearing of 0.01 eV and a dipole correction. Each gas is one molecule in a box, at the same cutoff. Structures were converged on r²SCAN+rVV10's own forces, to 0.03 eV/Å unless a doubt says otherwise, by our optimiser, in which a learned potential only chooses the next point. Each energy is then a single point with a search for lower electronic states, magnetic ones included. The values in HSE06-D3(BJ), rev-vdW-DF2, RPBE and ωB97M-V are such single points on r²SCAN+rVV10's structures, and not those methods' own minima or saddles. RPBE has no dispersion term, so can put a state that dispersion binds, as it does a large adsorbed molecule, far too high.", "search": "Paths were searched with the potential PET-MAD (PET-MAD-S 1.6, learned from r²SCAN without spin), with D3(BJ) added. From 26 choices of reacting atoms it relaxed 224 poses with the bonds half made, tried to climb from 34 of them to saddles, and drove the bonds from 20 other starts, and found 13 paths, repeats included. The choices were of these sorts: at an OH bonded to one Hf, with that group's own hydrogen; at an OH bonded to two Hf, with that group's own hydrogen; at an OH bonded to two Hf, with the proton of a neighbour, an OH bonded to one Hf; at an OH bonded to one Hf, with the proton of a neighbour, an OH bonded to two Hf; at an O atom bonded to three Hf, with the proton of a neighbour, an OH bonded to two Hf; at an O atom bonded to three Hf, with the proton of a neighbour, an OH bonded to one Hf; at an OH bonded to one Hf, with that group's own hydrogen, from a start that also touches an O atom bonded to three Hf; at an OH bonded to two Hf, with that group's own hydrogen, from a start that also touches an OH bonded to one Hf; and 2 more. A second learned potential made 192 further searches for saddles and relaxed 200 poses of the adsorbed gas. 5 of the lowest paths were then tried in DFT. The record gives one that runs downhill from the gas if there is one, and otherwise the lowest, preferring those without side reactions. Each saddle has a negative curvature in DFT, and was followed down on both sides. A lower path, or another reaction altogether, may exist. Any barrier between the gas and the path's start wasn't searched for in DFT.", "zero_point_terms": "They are harmonic, from the vibrations of 15 atoms at and around the reacting bonds, with all the others held. Each is for r²SCAN+rVV10's own states, and needn't suit a method whose value is between others. None is given for a value whose free molecule isn't wholly among those atoms.", "warnings": "The optimiser's points go through the program's interface for dynamics, which can warn of a trajectory's energy whenever the search jumps to an unrelated structure. A real change of electronic state at a given structure shows against its single point, and is then listed as a doubt."}, "known_errors": ["This sort of step missed our check against measurements. Against 4 measured apparent activation energies, of silanes with silica's OH and of water with Al–CH₃, with zero-point terms added, r²SCAN+rVV10 was off by 0.27 eV on average (31% of their mean size), and too low in 2. On the same structures the error was 0.26 eV (30%) in HSE06-D3(BJ), 0.28 eV (33%) in rev-vdW-DF2, 0.48 eV (56%) in RPBE. Of 5 differences over 0.3 eV between those cases, r²SCAN+rVV10 had the right sign in 3, and was off by 0.45 eV (55%) on average. One reference was measured in supercritical CO₂, and one is our slope through two measured rates. No barrier of a metal precursor, or on a nitride, was checked. As a rough test of energies, one molecule's ligand exchanges in r²SCAN+rVV10 released this share of a whole cycle's measured heat, which includes the film's condensation: 72% for Al₂O₃.", "In 97 random steps of this kind, searched with one potential, a second search with twice the tries found a path more than 0.1 eV lower, or one with no barrier, in 16, where barriers averaged 0.9 eV. Three slower ones hadn't ended, and neither search can find a mechanism that wasn't among its routes.", "On our structures, mostly of non-metals, VASP's single points repeated 133 of r²SCAN+rVV10's barriers to 0.008 eV on average (1% of their mean size), and 159 reaction energies to 0.012 eV (1%). A finer k-mesh moved such values by under 0.01 eV on average (under 1%), and by 0.17 eV at most.", "Energies are electronic ones, extrapolated to no smearing, with no zero-point, thermal or entropy terms and no spin–orbit coupling. They hold for this slab and coverage, and the slab's size wasn't varied for this case."], "doubts": ["Some of these results are doubtful; see the notes after them."], "reacting_bonds": {"site_and_mechanism": "at an OH bonded to one Hf, with that group's own hydrogen", "bonds_to_form": ["H124–O133", "Cu127–O121"], "bonds_to_break": ["O121–H124"], "bonds_free_to_break_or_stay": ["Cu127–O133", "Cu127–O140"]}, "outcome": "One saddle was found on the path. The path's largest rise is from the adsorbed complex to the products apart.", "values": [{"quantity": "barrier", "definition": "The energy of the saddle less that of the adsorbed complex. The path itself starts 0.50 eV above the latter, and no barrier between those two was calculated.", "eV": {"r²SCAN+rVV10": 1.99, "HSE06-D3(BJ)": 2.0, "rev-vdW-DF2": 1.77, "RPBE": 1.43, "ωB97M-V": 1.98}, "agreement": "The slab's 4 methods with dispersion span 0.23 eV, or 12% of r²SCAN+rVV10's value.", "zero_point_term_to_add_eV": {"r²SCAN+rVV10": -0.04}}, {"quantity": "saddle's energy from the gas", "definition": "The energy of the saddle less that of the reactants apart. It's negative where the saddle lies below the gas's level.", "eV": {"r²SCAN+rVV10": -0.17, "HSE06-D3(BJ)": -0.15, "rev-vdW-DF2": 0.26, "RPBE": 2.61, "ωB97M-V": -0.23}, "agreement": "The slab's 4 methods with dispersion disagree on the sign, and span 0.49 eV, or 288% of r²SCAN+rVV10's value. RPBE, without dispersion, has the opposite sign to r²SCAN+rVV10."}, {"quantity": "reverse barrier", "definition": "The energy of the saddle less that of the path's end.", "eV": {"r²SCAN+rVV10": 0.01, "HSE06-D3(BJ)": 0.02, "rev-vdW-DF2": 0.03, "RPBE": 0.07, "ωB97M-V": 0.0}, "agreement": "The slab's 4 methods with dispersion span 0.03 eV.", "zero_point_term_to_add_eV": {"r²SCAN+rVV10": -0.02}}, {"quantity": "largest rise", "definition": "Each method's own largest rise from one state to a later one, between the reactants and the products, among the states that it calculated. In r²SCAN+rVV10 it's from the adsorbed complex to the products apart.", "eV": {"r²SCAN+rVV10": 2.9, "HSE06-D3(BJ)": 2.61, "rev-vdW-DF2": 2.22, "RPBE": 2.61, "ωB97M-V": 2.88}, "agreement": "The slab's 4 methods with dispersion span 0.68 eV, or 23% of r²SCAN+rVV10's value."}, {"quantity": "adsorption energy", "definition": "The energy of the adsorbed complex less that of the reactants apart. It's negative where the gas binds. The value includes a change of the surface's own, in which Hf97–O121 and O115–H118 parted. The value includes a change in the gas, in which Cu127–O133 parted. Only places near the reacting sites were searched.", "eV": {"r²SCAN+rVV10": -2.16, "HSE06-D3(BJ)": -2.15, "rev-vdW-DF2": -1.51, "RPBE": 1.18, "ωB97M-V": -2.21}, "agreement": "The slab's 4 methods with dispersion agree on the sign, and span 0.70 eV, or 32% of r²SCAN+rVV10's value. RPBE, without dispersion, has the opposite sign to r²SCAN+rVV10."}, {"quantity": "reaction energy", "definition": "The energy of the products apart less that of the reactants apart. It's negative where the step releases energy. The surface after was relaxed from this path's end, and may not be in its lowest form.", "eV": {"r²SCAN+rVV10": 0.74, "HSE06-D3(BJ)": 0.46, "rev-vdW-DF2": 0.71, "RPBE": 1.43, "ωB97M-V": 0.67}, "agreement": "The slab's 4 methods with dispersion agree on the sign, and span 0.28 eV, or 38% of r²SCAN+rVV10's value. RPBE, without dispersion, has the same sign as r²SCAN+rVV10."}, {"quantity": "reaction energy to the lowest product found", "definition": "The same equation's energy, to the lowest product of a separate search over sites and conformers, which a learned potential proposed and DFT relaxed. No path to that product was calculated. This case's series take this value. Its route or site, before it relaxed: at an OH bonded to two Hf, with that group's own hydrogen. In it O115 is bonded to Cu127, Hf108 and Hf92; Cu127 is bonded to O115, C142, C143 and O121.", "eV": {"r²SCAN+rVV10": -0.14, "HSE06-D3(BJ)": -0.4, "rev-vdW-DF2": -0.02, "RPBE": 0.66, "ωB97M-V": -0.19}, "agreement": "The slab's 4 methods with dispersion agree on the sign, and span 0.38 eV, or 271% of r²SCAN+rVV10's value. RPBE, without dispersion, has the opposite sign to r²SCAN+rVV10."}, {"quantity": "reaction energy before anything leaves", "definition": "The energy of the path's end less that of the reactants apart.", "eV": {"r²SCAN+rVV10": -0.18, "HSE06-D3(BJ)": -0.18, "rev-vdW-DF2": 0.23, "RPBE": 2.54, "ωB97M-V": -0.23}, "agreement": "The slab's 4 methods with dispersion disagree on the sign, and span 0.46 eV, or 256% of r²SCAN+rVV10's value. RPBE, without dispersion, has the opposite sign to r²SCAN+rVV10."}, {"quantity": "desorption energy of what leaves", "definition": "The energy of the products apart less that of the path's end. It includes the surface's relaxation afterwards, and no barrier to it was searched for.", "eV": {"r²SCAN+rVV10": 0.92, "HSE06-D3(BJ)": 0.64, "rev-vdW-DF2": 0.48, "RPBE": -1.11, "ωB97M-V": 0.9}, "agreement": "The slab's 4 methods with dispersion agree on the sign, and span 0.44 eV, or 48% of r²SCAN+rVV10's value. RPBE, without dispersion, has the opposite sign to r²SCAN+rVV10."}], "rate_constants": {"about": "log₁₀ of rates in s⁻¹ over one saddle at one site, by harmonic transition-state theory. Each takes its method's energies, and r²SCAN+rVV10's quantum vibrations of the atoms that the zero-point terms cover, with those under 50 cm⁻¹ raised to that. The spread is that of the methods with dispersion. It isn't the whole error, since tunnelling, other paths, anharmonic motion and the other atoms' entropy are left out. None is given where a barrier is too low for the theory, or from a molecule that the method binds by under 3kT. They haven't been checked against measurements, and aren't rates of growth or etching.", "tables": [{"of": "From the adsorbed complex over the saddle. The molecule can desorb instead, so this doesn't rank gases by how readily they react. The products lie above this saddle, so the whole step can be far slower.", "rates": [{"celsius": 100, "log10_per_second": {"r²SCAN+rVV10": -13.6, "HSE06-D3(BJ)": -13.7, "rev-vdW-DF2": -10.6, "RPBE": null, "ωB97M-V": -13.4}, "spread_in_decades": 3.1}, {"celsius": 200, "log10_per_second": {"r²SCAN+rVV10": -7.9, "HSE06-D3(BJ)": -8.0, "rev-vdW-DF2": -5.6, "RPBE": null, "ωB97M-V": -7.8}, "spread_in_decades": 2.4}, {"celsius": 300, "log10_per_second": {"r²SCAN+rVV10": -4.3, "HSE06-D3(BJ)": -4.3, "rev-vdW-DF2": -2.3, "RPBE": null, "ωB97M-V": -4.1}, "spread_in_decades": 2.0}, {"celsius": 400, "log10_per_second": {"r²SCAN+rVV10": -1.7, "HSE06-D3(BJ)": -1.7, "rev-vdW-DF2": 0.0, "RPBE": null, "ωB97M-V": -1.6}, "spread_in_decades": 1.7}]}]}, "states": {"about": "All of these are r²SCAN+rVV10's, unless a key names another method. An atom's number is its place in the cell, and a bonded neighbour is any atom within about 1.3 times the sum of the covalent radii, which at a saddle can be a mere contact. Energies count from the surface before the step, with any arriving gas far away. An imaginary wavenumber is from DFT's curvature along a direction that the optimiser's model gave, so its size is a lower limit. Stiff vibrations are the harmonic ones above 1300 cm⁻¹, of the atoms around the reacting bonds alone. A slab's gap and edges are those of the whole thin slab at its k-points, surface states and underside included, so they aren't the material's own. Where a molecule has no bound empty level, its LUMO is a state of its box. The dipole is the whole cell's, and is positive where its positive end is on top.", "in_order": [{"state": "the surface before the step", "is": "a minimum", "lengths_Å": {"O121–H124": 0.96}, "stiff_vibrations_per_cm": [3171, 3840], "bonded_neighbours_Å": {"O121": "H124 0.96, Hf97 2.03", "H124": "O121 0.96"}, "bader_charges_e": {"O121": -1.25, "H124": 0.57}, "gap_eV": {"r²SCAN+rVV10": 4.86, "HSE06-D3(BJ)": 5.98}, "band_edges_from_the_vacuum_eV": {"r²SCAN+rVV10": {"highest_filled": -7.01, "lowest_empty": -2.15}, "HSE06-D3(BJ)": {"highest_filled": -7.74, "lowest_empty": -1.76}}, "dipole_e_Å": 0.01}, {"state": "the arriving gas", "is": "a molecule of CuSiC₁₀H₁₃O₂F₆", "lengths_Å": {"Cu127–O133": 1.92, "Cu127–O140": 1.92}, "stiff_vibrations_per_cm": [1350, 1485, 1513, 1609, 3067, 3085, 3163], "bonded_neighbours_Å": {"Cu127": "O140 1.92, O133 1.92, C142 1.96, C143 1.96", "O133": "C132 1.26, Cu127 1.92", "O140": "C135 1.26, Cu127 1.92"}, "bader_charges_e": {"Cu127": 0.82, "O133": -1.18, "O140": -1.18}, "homo_lumo_gap_eV": {"r²SCAN+rVV10": 2.91, "HSE06-D3(BJ)": 4.04}}, {"state": "the adsorbed complex", "is": "a minimum off the path, the lowest that was found with the gas whole, which may lie at another site", "energy_eV": -2.16, "lengths_Å": {"Cu127–O133": 2.7, "Cu127–O140": 2.07, "O133–Hf97": 2.24, "O140–Hf107": 2.28}, "bonded_neighbours_Å": {"Hf97": "O95 2.01, O88 2.09, O85 2.14, O105 2.16, O78 2.18, O133 2.24, O109 2.26", "Hf107": "O96 1.97, O83 2.03, O85 2.12, O116 2.15, O114 2.23, O140 2.28, O109 2.37", "Cu127": "O109 1.91, O140 2.07, C142 1.96, C143 2.02", "O133": "C132 1.25, Hf97 2.24", "O140": "C135 1.27, Cu127 2.07, Hf107 2.28"}, "bader_charges_e": {"Hf97": 2.74, "Hf107": 2.72, "Cu127": 0.79, "O133": -1.25, "O140": -1.25, "sum over the atoms from the gas": -0.1}, "gap_eV": {"r²SCAN+rVV10": 2.02, "HSE06-D3(BJ)": 3.18}, "dipole_e_Å": 0.66, "other_bonds_since_the_reactants": "Hf97–O133, Hf101–F131, Hf107–O140, Hf108–O121, O109–Cu127 and H118–O121 formed, and Hf97–O121 and O115–H118 parted"}, {"state": "the path's start", "is": "a minimum", "energy_eV": -1.65, "lengths_Å": {"H124–O133": 2.16, "Cu127–O121": 2.02, "O121–H124": 0.97, "Cu127–O133": 2.3, "Cu127–O140": 1.96}, "other_bonds_since_the_reactants": "Hf100–F128 formed"}, {"state": "the saddle", "is": "a saddle", "energy_eV": -0.17, "lengths_Å": {"H124–O133": 0.98, "Cu127–O121": 1.85, "O121–H124": 2.45, "Cu127–O133": 2.64, "Cu127–O140": 2.03}, "angles_deg": {"O121–H124–O133": 98, "Cu127–O133–H124": 88, "H124–O121–Cu127": 79, "O133–Cu127–O121": 73, "O140–Cu127–O121": 97}, "imaginary_wavenumber_per_cm": 154, "bonded_neighbours_Å": {"O121": "Cu127 1.85, Hf97 1.94", "H124": "O133 0.98", "Cu127": "O121 1.85, O140 2.03, C142 1.97, C143 1.97", "O133": "H124 0.98, C132 1.33", "O140": "C135 1.23, Cu127 2.03"}, "bader_charges_e": {"O121": -1.26, "H124": 0.64, "Cu127": 0.82, "O133": -1.17, "O140": -1.17}, "gap_eV": {"r²SCAN+rVV10": 1.52, "HSE06-D3(BJ)": 2.69}, "dipole_e_Å": 0.52, "other_bonds_since_the_reactants": "Hf100–F128 formed"}, {"state": "the path's end", "is": "a minimum", "energy_eV": -0.18, "lengths_Å": {"H124–O133": 0.97, "Cu127–O121": 1.85, "O121–H124": 3.01, "Cu127–O133": 2.68, "Cu127–O140": 2.03}, "bonded_neighbours_Å": {"O121": "Cu127 1.85, Hf97 1.93", "H124": "O133 0.97", "Cu127": "O121 1.85, O140 2.03, C142 1.97, C143 1.97", "O133": "H124 0.97, C132 1.33", "O140": "C135 1.23, Cu127 2.03"}, "bader_charges_e": {"O121": -1.26, "H124": 0.62, "Cu127": 0.82, "O133": -1.15, "O140": -1.17}, "gap_eV": {"r²SCAN+rVV10": 1.53, "HSE06-D3(BJ)": 2.72}, "dipole_e_Å": 0.55, "other_bonds_since_the_reactants": "Hf100–F128 formed"}, {"state": "the surface after the step", "is": "a minimum", "lengths_Å": {"Cu127–O121": 1.76}, "stiff_vibrations_per_cm": [1378, 1525, 3043, 3076, 3155, 3290], "bonded_neighbours_Å": {"O121": "Cu127 1.76, Hf97 1.96", "Cu127": "O121 1.76, C143 1.96, C142 1.98"}, "bader_charges_e": {"O121": -1.25, "Cu127": 0.67}, "gap_eV": {"r²SCAN+rVV10": 3.15, "HSE06-D3(BJ)": 4.35}, "band_edges_from_the_vacuum_eV": {"r²SCAN+rVV10": {"highest_filled": -5.36, "lowest_empty": -2.21}, "HSE06-D3(BJ)": {"highest_filled": -6.13, "lowest_empty": -1.78}}, "dipole_e_Å": 0.56}, {"state": "the leaving gas", "is": "a molecule of C₅H₂O₂F₆", "lengths_Å": {"H124–O133": 1.01}, "stiff_vibrations_per_cm": [1388, 1543, 1665, 2892], "bonded_neighbours_Å": {"H124": "O133 1.01", "O133": "H124 1.01, C132 1.31", "O140": "C135 1.23"}, "bader_charges_e": {"H124": 0.65, "O133": -1.16, "O140": -1.15}, "homo_lumo_gap_eV": {"r²SCAN+rVV10": 3.76, "HSE06-D3(BJ)": 4.67}}]}, "structures": {"about": "Positions in Å of the reacting groups and the atoms that hold them, with the vacuum along +z. The slab is periodic in its plane, so two bonded atoms may be printed a cell apart. The minima and saddles are r²SCAN+rVV10's.", "the path's start": "Hf97 8.27 9.30 14.74; Hf100 10.76 6.87 14.84; O121 8.13 8.75 16.77; H124 9.05 8.60 17.03; Cu127 7.44 9.13 18.63; F128 11.17 6.79 17.33; C129 10.70 6.11 18.45; F130 11.60 6.32 19.40; F131 10.72 4.80 18.14; C132 9.32 6.69 18.82; O133 9.35 7.91 19.05; C134 8.22 5.82 18.79; C135 6.90 6.28 18.86; C136 5.79 5.21 18.86; F137 5.53 4.82 20.13; F138 4.64 5.69 18.36; F139 6.11 4.11 18.16; O140 6.47 7.45 18.93; H141 8.39 4.77 18.61; C142 6.84 10.44 19.97; C143 7.65 11.06 19.01; Si144 9.44 11.54 19.32; C145 10.51 10.86 17.91; C146 9.56 13.40 19.25; C147 10.03 10.83 20.94; H148 7.24 10.13 20.93; H149 5.75 10.49 19.91; H150 7.15 11.57 18.19; H151 10.83 9.83 18.08; H152 11.37 11.52 17.76; H153 9.82 10.90 17.05; H154 8.91 13.89 19.98; H155 9.27 13.75 18.25; H156 10.59 13.73 19.44; H157 9.92 9.75 20.95; H158 11.09 11.07 21.09; H159 9.48 11.25 21.79", "the saddle": "Hf97 8.25 9.26 14.86; Hf100 10.76 6.88 14.82; O121 8.04 8.74 16.71; H124 9.87 8.37 18.29; Cu127 7.28 9.36 18.28; F128 11.26 6.72 17.38; C129 10.69 6.00 18.40; F130 11.49 6.15 19.45; F131 10.66 4.71 18.07; C132 9.32 6.59 18.68; O133 9.36 7.90 18.97; C134 8.20 5.85 18.69; C135 6.86 6.40 18.78; C136 5.71 5.37 18.79; F137 5.52 4.97 20.07; F138 4.57 5.91 18.36; F139 5.97 4.28 18.07; O140 6.53 7.58 18.90; H141 8.29 4.79 18.52; C142 6.56 10.69 19.54; C143 7.48 11.28 18.66; Si144 9.24 11.71 19.18; C145 10.52 10.86 18.08; C146 9.48 13.55 19.02; C147 9.51 11.15 20.94; H148 6.85 10.42 20.55; H149 5.49 10.76 19.37; H150 7.08 11.79 17.78; H151 11.15 10.14 18.62; H152 11.20 11.62 17.68; H153 10.02 10.31 17.28; H154 8.70 14.13 19.52; H155 9.47 13.82 17.96; H156 10.44 13.85 19.44; H157 9.37 10.07 21.05; H158 10.53 11.38 21.25; H159 8.83 11.65 21.64", "the path's end": "Hf97 8.25 9.26 14.86; Hf100 10.76 6.88 14.82; O121 8.02 8.71 16.70; H124 10.14 8.38 18.81; Cu127 7.29 9.38 18.26; F128 11.24 6.79 17.40; C129 10.70 6.08 18.44; F130 11.53 6.25 19.47; F131 10.69 4.79 18.12; C132 9.33 6.65 18.74; O133 9.35 7.92 19.15; C134 8.21 5.91 18.64; C135 6.87 6.44 18.76; C136 5.73 5.41 18.78; F137 5.53 5.03 20.06; F138 4.59 5.94 18.33; F139 5.99 4.30 18.07; O140 6.54 7.61 18.92; H141 8.31 4.87 18.37; C142 6.58 10.72 19.51; C143 7.51 11.30 18.65; Si144 9.27 11.68 19.19; C145 10.56 10.81 18.11; C146 9.56 13.52 19.04; C147 9.49 11.11 20.95; H148 6.85 10.43 20.53; H149 5.51 10.80 19.33; H150 7.13 11.82 17.76; H151 11.26 10.19 18.69; H152 11.19 11.58 17.64; H153 10.08 10.16 17.36; H154 8.80 14.11 19.56; H155 9.52 13.80 17.98; H156 10.54 13.79 19.43; H157 9.32 10.03 21.06; H158 10.52 11.31 21.28; H159 8.82 11.63 21.64"}, "notes_on_the_results": {"doubts": ["The path's start lies 0.50 eV above the adsorbed complex. No path up to it was converged, so a higher saddle may lie there. Or a much easier way may start from that complex.", "By the adsorbed complex, O115–H118 parted too. The equation doesn't show that, and the energies include it.", "Another proposed path, which might be lower, came to nothing in DFT. The path has a hump, at which no saddle was found.", "This path's product lies 0.9 eV above the lowest that was found in r²SCAN+rVV10, so the rise to it is this path's alone, and the step's may be far lower."]}, "run_times": ["search for the step's paths with the learned potential PET-MAD and D3(BJ) (159 atoms): 9,936 s on 16 vCPUs (AMD EPYC).", "first guesses at the step's saddles with the learned potential PET-MAD and D3(BJ) (159 atoms): 798 s on 16 vCPUs (AMD EPYC).", "searches for saddles and their ends with a learned potential, and not DFT, 3 runs (159 atoms): 39 to 450 s each on one shared H100.", "turning groups about their bonds, with no energies: 3 s on 4 vCPUs (AMD EPYC).", "relaxations with a learned potential, and not DFT, 2 runs (144 to 159 atoms): 54 s each on one shared H100.", "checks of the proposed structures with the learned potential PET-MAD and D3(BJ), 2 runs (159 atoms): 184 to 407 s each on 8 vCPUs (AMD EPYC).", "r²SCAN+rVV10 relaxation in our DFT code, with the learned potential PET-MAD choosing the steps, 10 runs (126 to 159 atoms): 47 to 423 s each on 16 vCPUs (AMD EPYC, Intel Xeon).", "r²SCAN+rVV10 single point in our DFT code, with a search for lower electronic states, 13 runs (126 to 159 atoms): 109 to 947 s each on 16 vCPUs (AMD EPYC, AMD EPYC 9755, Intel Xeon, Intel Xeon 6975P-C).", "r²SCAN+rVV10 relaxation of a molecule in our DFT code, with the learned potential PET-MAD choosing the steps (33 atoms): 370 s on 16 vCPUs (AMD EPYC).", "r²SCAN+rVV10 single point of a molecule in our DFT code, with a search for lower electronic states (33 atoms): 121 s on 16 vCPUs (Intel Xeon).", "r²SCAN+rVV10 search for saddles and their ends in our DFT code, with the learned potential PET-MAD choosing the steps (159 atoms): 22,376 s on 16 vCPUs (Intel Xeon).", "search for the lowest product with the learned potential PET-MAD and D3(BJ) (159 atoms): 1,396 s on 16 vCPUs (AMD EPYC).", "relaxations with the learned potential PET-MAD and D3(BJ) (144 atoms): 146 s on 16 vCPUs (AMD EPYC).", "r²SCAN+rVV10 relaxation of a molecule in our DFT code, with the learned potential PET-MAD choosing the steps, 2 runs (15 atoms): 91 to 98 s each on 8 vCPUs (Intel Xeon).", "r²SCAN+rVV10 single point of a molecule in our DFT code, with a search for lower electronic states, 2 runs (15 atoms): 56 to 104 s each on 8 vCPUs (Intel Xeon).", "rev-vdW-DF2 single point in our DFT code, with a search for lower electronic states, 2 runs (126 to 144 atoms): 84 to 246 s each on 16 vCPUs (AMD EPYC, Intel Xeon).", "RPBE single point in our DFT code, with a search for lower electronic states, 2 runs (126 to 144 atoms): 46 to 79 s each on 16 vCPUs (AMD EPYC).", "HSE06-D3(BJ) single point in our DFT code, with a search for lower electronic states (144 atoms): 38 s on one H100.", "ωB97M-V single point in our DFT code, with a search for lower electronic states (144 atoms): 71 s on one H100.", "rev-vdW-DF2 single point of a molecule in our DFT code, with a search for lower electronic states (33 atoms): 41 s on 16 vCPUs (AMD EPYC).", "RPBE single point of a molecule in our DFT code, with a search for lower electronic states (33 atoms): 29 s on 16 vCPUs (AMD EPYC).", "HSE06-D3(BJ) single point of a molecule in our DFT code, with a search for lower electronic states, 2 runs (15 to 33 atoms): 11 to 12 s each on one H100.", "ωB97M-V single point of a molecule in our DFT code, with a search for lower electronic states, 2 runs (15 to 33 atoms): 16 to 64 s each on one H100.", "rev-vdW-DF2 single point of a molecule in our DFT code, with a search for lower electronic states (15 atoms): 47 s on 8 vCPUs (Intel Xeon).", "RPBE single point of a molecule in our DFT code, with a search for lower electronic states (15 atoms): 34 s on 8 vCPUs (Intel Xeon).", "HSE06-D3(BJ) single point in our DFT code, with a search for lower electronic states (126 atoms): 20 s on one H200.", "ωB97M-V single point in our DFT code, with a search for lower electronic states (126 atoms): 53 s on one H200.", "rev-vdW-DF2 single points on 4 structures in our DFT code, with a search for lower electronic states (159 atoms): 523 s on 16 vCPUs (Intel Xeon).", "RPBE single points on 4 structures in our DFT code, with a search for lower electronic states (159 atoms): 444 s on 16 vCPUs (Intel Xeon 6975P-C).", "HSE06-D3(BJ) single points on 4 structures in our DFT code, with a search for lower electronic states (159 atoms): 147 s on one H100.", "ωB97M-V single points on 4 structures in our DFT code, with a search for lower electronic states (159 atoms): 300 s on one H100.", "r²SCAN+rVV10 force constants by finite differences in our DFT code, 6 runs (33 to 159 atoms): 607 to 1,963 s each on 16 vCPUs (AMD EPYC, Intel Xeon).", "r²SCAN+rVV10 force constants by finite differences in our DFT code (15 atoms): 256 s on 8 vCPUs (AMD EPYC 9755)."]}